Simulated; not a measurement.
{"material": "amorphous SiO₂/largely crystalline HfO₂ with an oxide layer of 50% Ag and 50% V", "family": "dipole layers between amorphous silica and largely crystalline hafnia", "design": {"dopant": "Ag", "codopant": "V", "share": 50}, "added_cations_1e14_per_cm2": {"Ag": 3.63, "V": 3.63}, "method": "Learned potentials made this structure. NEP89 quenched the two films, and PET-MAD relaxed them, and then, with every mass set to 25 u, melted the middle of the stack at 5000 K, held it at 3200 K for 4.5 ps, cooled it to 1400 K in 9 ps and then to 100 K, and relaxed it. r²SCAN at 500 eV (PAW, Γ point, dipole correction) then relaxed it for up to 12 steps, towards 0.12 eV/Å. Atoms tagged 0 stayed where the potentials put them, and those tagged 2 moved as one body. The undoped stacks' and crystalline oxides' values were calculated beforehand in the DFT code, with the same PAW files. A threshold shift is the vacuum step of a blank, which is the same stack with a layer of HfO₂, less this stack's.", "check_against_measurements": "This method missed its check: for six elements, differences between mean shifts were 0.32 V off, where 0.25 was allowed and predicting no change gives 0.44. That supports a large change's direction, and not its size. The other quantities are unchecked. No measured shift was compared for Ag. No measured shift was compared for V.", "limits": "There is no silicon channel, gate metal or fixed charge, and the layer was put at the interface by hand. The potentials have no explicit long-range electrostatics. PET-MAD's energies favour large dipoles more than r²SCAN's do, so it probably exaggerates differences between layers. The slab's free faces can set its gap. The melt's height is fixed by an assumed volume for each oxide, which the added thickness mostly repeats.", "note": "This is one small glass. Its step scatters from glass to glass by 0.6 to 1.2 V, depending on the layer, so only the mean of many is a prediction. A state's shares are as the DFT code divides it among the atoms, and another division would give other shares.", "zero_of_the_shifts": "The blank only adds HfO₂ to HfO₂, which should shift nothing, yet its vacuum step lies 0.26 ± 0.05 V from that of the stack with no layer, for an unknown cause. So the zero of these shifts is unsure by about that much, and those from the blank were mostly more negative than the measured ones.", "threshold_shift_of_all_cells_V": {"mean": -0.588, "standard_error": 0.077, "cells": 123, "mean_from_the_stack_with_no_layer": -0.32}, "r2SCAN": {"vacuum_step_hafnia_less_silica_eV": 0.046, "slab_gap_eV": 1.722, "highest_filled_state_shares": {"O": 0.5, "Si": 0.0, "Hf": 0.01, "V": 0.03, "Ag": 0.46}, "lowest_empty_state_shares": {"O": 0.26, "Si": 0.0, "Hf": 0.04, "V": 0.7, "Ag": 0.01}, "threshold_shift_V": -1.216, "largest_force_left_eV_per_angstrom": 0.105, "dopants": {"Ag": {"effective_coordination_number": 4.08, "oxygen_bond_angstrom": 2.371, "share_of_its_oxygens_on_Si": 0.12, "share_of_its_oxygens_on_Hf": 0.69}, "V": {"effective_coordination_number": 4.07, "oxygen_bond_angstrom": 1.741, "share_of_its_oxygens_on_Si": 0.0, "share_of_its_oxygens_on_Hf": 0.69}}, "Si_O_Si_bridges": 48, "oxygens_on_one_Si": 0, "O_O_bonds": 0}, "structure_from_the_learned_potentials": {"cell_angstrom": [10.5, 10.5, 29.0], "elements": "O O O O O Si Si O O O O O O O Si O O Si O O O Si Si Si Si O O Si O O O Si O Si O O O O O O O Si O O O Si O Si O O Si Si O O Si O Si O O Si Si O O O Si O Si O O Si O Si Hf Hf Hf Hf Hf O O O O Hf O O Hf O Hf Hf Hf O O O O Hf O Hf O O O O O O O O O O O O O O O Hf Hf O Hf O Hf O O O Hf O Hf O O O O Hf O Hf O Hf Hf Hf O O O O O O O O O Hf O O V O V Ag Ag O O O Ag O O Ag O V O V O O", "tags": "11101111001111100001111010001011000001101101100001000001001011000110000121212121212221212211122211122221221121121221221211112211111121221221221111111111111111111111", "positions_angstrom": [[2.858, 8.615, 12.482], [2.346, 7.504, 10.173], [2.168, 4.593, 9.893], [6.349, 4.383, 5.618], [7.072, 8.939, 9.22], [3.094, 7.241, 11.579], [1.852, 4.5, 11.478], [4.699, 7.186, 11.352], [3.03, 7.819, 5.97], [0.044, 4.913, 8.348], [10.349, 0.291, 9.81], [8.031, 3.549, 11.953], [10.498, 8.532, 15.406], [6.082, 5.072, 11.364], [2.4, 10.085, 11.856], [4.617, 9.996, 6.138], [5.6, 1.878, 5.624], [1.66, 4.864, 8.405], [2.139, 3.711, 7.372], [2.387, 5.897, 12.16], [7.355, 7.491, 11.326], [6.525, 3.525, 11.332], [2.457, 8.816, 9.234], [7.954, 4.515, 5.882], [6.098, 6.565, 10.793], [3.749, 8.804, 8.319], [10.024, 2.492, 7.304], [2.183, 3.877, 5.751], [6.511, 2.918, 9.819], [4.959, 3.397, 7.697], [0.807, 10.183, 12.2], [9.502, 3.205, 11.342], [3.728, 3.622, 5.322], [8.817, 10.15, 6.018], [9.662, 0.844, 5.286], [1.021, 2.878, 5.156], [1.15, 9.013, 8.317], [5.39, 2.666, 12.158], [6.25, 6.508, 9.175], [2.187, 6.271, 7.809], [0.255, 4.198, 11.717], [3.913, 2.197, 11.601], [5.723, 0.973, 8.097], [9.511, 8.344, 9.708], [2.599, 10.055, 10.257], [6.803, 7.678, 8.169], [1.872, 5.429, 5.343], [10.202, 9.527, 8.801], [5.679, 7.827, 7.0], [3.38, 0.808, 12.3], [5.149, 3.364, 6.07], [10.038, 2.383, 5.676], [9.385, 9.998, 7.519], [8.171, 4.303, 7.498], [5.798, 0.552, 6.515], [4.084, 2.092, 9.968], [9.48, 3.697, 8.246], [8.848, 3.365, 5.136], [9.816, 1.739, 11.937], [4.233, 8.568, 6.805], [8.107, 8.678, 10.488], [9.293, 3.152, 9.742], [7.244, 10.468, 6.135], [8.555, 5.945, 5.366], [9.135, 7.288, 6.085], [2.779, 3.288, 12.014], [5.3, 2.335, 8.889], [8.223, 7.359, 7.444], [0.26, 7.228, 6.262], [1.817, 6.752, 6.298], [8.934, 8.699, 5.283], [9.996, 0.244, 11.394], [0.984, 1.332, 23.428], [4.954, 4.547, 19.472], [3.578, 3.083, 22.343], [10.332, 8.568, 19.785], [8.826, 6.582, 22.32], [3.688, 3.031, 20.198], [2.462, 4.831, 22.047], [6.653, 5.533, 19.342], [7.707, 4.833, 22.035], [5.975, 3.325, 16.261], [4.949, 3.087, 23.816], [7.391, 10.077, 23.853], [6.243, 1.331, 23.439], [2.389, 3.502, 16.247], [3.579, 6.584, 22.34], [7.602, 9.803, 18.144], [8.824, 10.082, 22.319], [2.135, 3.08, 23.864], [9.391, 6.578, 20.06], [3.95, 5.51, 17.923], [5.477, 5.103, 15.707], [6.243, 4.832, 23.436], [10.193, 3.082, 23.795], [0.988, 4.83, 23.43], [8.267, 7.98, 14.03], [8.582, 9.885, 11.504], [0.555, 1.477, 17.623], [4.988, 1.339, 21.858], [4.989, 8.333, 21.856], [7.392, 6.582, 23.851], [2.134, 6.583, 23.857], [3.703, 10.143, 20.218], [7.708, 8.332, 22.032], [10.235, 1.336, 21.838], [5.693, 3.292, 18.163], [6.617, 7.392, 17.034], [10.236, 8.336, 21.84], [8.809, 6.4, 16.224], [8.909, 10.053, 20.158], [6.245, 8.33, 23.435], [7.946, 6.611, 18.379], [7.391, 3.084, 23.853], [0.987, 8.333, 23.427], [3.888, 6.73, 20.154], [3.576, 10.086, 22.339], [4.947, 10.086, 23.811], [1.502, 6.046, 17.186], [2.133, 10.083, 23.86], [2.59, 1.358, 19.652], [1.728, 5.397, 19.628], [4.302, 0.114, 16.492], [8.41, 1.1, 18.176], [10.194, 6.584, 23.794], [4.948, 6.584, 23.816], [8.987, 3.088, 20.232], [4.89, 8.628, 19.574], [0.925, 10.426, 19.687], [9.474, 4.514, 16.067], [7.888, 3.435, 15.713], [4.823, 6.884, 16.423], [8.825, 3.083, 22.32], [10.368, 4.502, 19.798], [2.46, 1.335, 22.045], [10.236, 4.831, 21.842], [9.196, 8.377, 18.117], [2.463, 8.336, 22.046], [4.986, 4.837, 21.857], [0.979, 2.76, 19.724], [10.192, 10.088, 23.793], [7.707, 1.332, 22.042], [0.599, 5.109, 14.912], [9.866, 1.356, 19.532], [1.56, 7.918, 18.96], [8.024, 9.628, 16.135], [8.878, 8.138, 15.545], [6.862, 8.31, 19.426], [1.418, 1.96, 16.244], [6.191, 8.537, 14.163], [1.134, 9.53, 17.202], [0.07, 2.603, 15.397], [3.165, 6.252, 15.113], [9.409, 4.723, 18.032], [8.753, 1.198, 15.739], [5.258, 1.553, 15.648], [5.583, 10.094, 18.009], [2.156, 8.454, 14.826], [2.262, 0.629, 15.513], [2.619, 6.549, 18.819], [4.476, 8.792, 15.442], [2.025, 5.223, 15.831], [3.873, 8.004, 17.935], [3.216, 1.134, 17.839]]}, "structure_after_r2SCAN": {"cell_angstrom": [10.5, 10.5, 29.0], "elements": "O O O O O Si Si O O O O O O O Si O O Si O O O Si Si Si Si O O Si O O O Si O Si O O O O O O O Si O O O Si O Si O O Si Si O O Si O Si O O Si Si O O O Si O Si O O Si O Si Hf Hf Hf Hf Hf O O O O Hf O O Hf O Hf Hf Hf O O O O Hf O Hf O O O O O O O O O O O O O O O Hf Hf O Hf O Hf O O O Hf O Hf O O O O Hf O Hf O Hf Hf Hf O O O O O O O O O Hf O O V O V Ag Ag O O O Ag O O Ag O V O V O O", "tags": "11101111001111100001111010001011000001101101100001000001001011000110000121212121212221212211122211122221221121121221221211112211111121221221221111111111111111111111", "positions_angstrom": [[2.887, 8.598, 12.445], [2.322, 7.5, 10.147], [2.154, 4.589, 9.893], [6.349, 4.383, 5.618], [7.072, 8.932, 9.224], [3.083, 7.234, 11.542], [1.861, 4.488, 11.49], [4.683, 7.168, 11.276], [3.03, 7.819, 5.97], [0.044, 4.913, 8.348], [10.338, 0.279, 9.817], [8.036, 3.539, 11.942], [11.92, 7.871, 15.147], [6.092, 5.063, 11.355], [2.416, 10.069, 11.876], [4.617, 9.996, 6.138], [5.6, 1.878, 5.624], [1.66, 4.864, 8.405], [2.139, 3.711, 7.372], [2.396, 5.894, 12.14], [7.357, 7.475, 11.324], [6.53, 3.514, 11.337], [2.453, 8.825, 9.238], [7.954, 4.515, 5.882], [6.09, 6.547, 10.778], [3.749, 8.804, 8.319], [10.024, 2.492, 7.304], [2.183, 3.877, 5.751], [6.515, 2.924, 9.811], [4.959, 3.397, 7.697], [0.821, 10.186, 12.213], [9.507, 3.193, 11.343], [3.728, 3.622, 5.322], [8.817, 10.15, 6.018], [9.662, 0.844, 5.286], [1.021, 2.878, 5.156], [1.15, 9.013, 8.317], [5.401, 2.64, 12.142], [6.274, 6.496, 9.163], [2.187, 6.271, 7.809], [0.266, 4.17, 11.736], [3.924, 2.18, 11.588], [5.723, 0.973, 8.097], [9.51, 8.331, 9.688], [2.584, 10.053, 10.265], [6.803, 7.678, 8.169], [1.872, 5.429, 5.343], [10.202, 9.527, 8.801], [5.679, 7.827, 7.0], [3.397, 0.798, 12.283], [5.149, 3.364, 6.07], [10.038, 2.383, 5.676], [9.385, 9.998, 7.519], [8.171, 4.303, 7.498], [5.798, 0.552, 6.515], [4.089, 2.076, 9.953], [9.48, 3.697, 8.246], [8.848, 3.365, 5.136], [9.804, 1.722, 11.93], [4.233, 8.568, 6.805], [8.12, 8.662, 10.482], [9.307, 3.146, 9.739], [7.244, 10.468, 6.135], [8.555, 5.945, 5.366], [9.135, 7.288, 6.085], [2.8, 3.274, 11.977], [5.304, 2.336, 8.893], [8.223, 7.359, 7.444], [0.26, 7.228, 6.262], [1.817, 6.752, 6.298], [8.934, 8.699, 5.283], [10.008, 0.225, 11.407], [2.327, 0.516, 23.173], [6.251, 3.76, 19.245], [4.921, 2.267, 22.088], [11.664, 7.754, 19.537], [10.17, 5.766, 22.065], [5.029, 2.214, 19.937], [3.805, 4.015, 21.793], [7.977, 4.7, 19.271], [9.05, 4.017, 21.781], [7.275, 2.509, 15.978], [6.292, 2.271, 23.562], [8.734, 9.261, 23.598], [7.586, 0.515, 23.185], [3.668, 2.743, 15.957], [4.922, 5.768, 22.086], [8.994, 8.993, 17.919], [10.168, 9.266, 22.064], [3.479, 2.264, 23.61], [10.716, 5.766, 19.869], [5.273, 4.712, 17.657], [6.629, 4.202, 15.341], [7.587, 4.016, 23.182], [11.536, 2.266, 23.54], [2.331, 4.014, 23.175], [9.756, 7.474, 13.567], [8.597, 9.849, 11.516], [1.893, 0.781, 17.37], [6.332, 0.523, 21.603], [6.332, 7.517, 21.602], [8.735, 5.767, 23.596], [3.477, 5.767, 23.602], [5.033, 9.323, 19.958], [9.051, 7.516, 21.778], [11.579, 0.52, 21.584], [7.002, 2.573, 17.873], [7.913, 6.281, 16.802], [11.579, 7.52, 21.585], [10.176, 5.68, 15.628], [10.239, 9.25, 19.887], [7.588, 7.514, 23.18], [9.195, 5.796, 18.27], [8.735, 2.268, 23.598], [2.331, 7.518, 23.173], [5.215, 5.895, 19.88], [4.92, 9.27, 22.085], [6.291, 9.27, 23.557], [2.885, 5.32, 16.885], [3.476, 9.267, 23.606], [3.924, 0.554, 19.401], [3.042, 4.597, 19.349], [5.675, -0.732, 16.294], [9.79, 0.291, 17.875], [11.538, 5.768, 23.54], [6.291, 5.768, 23.562], [10.313, 2.296, 19.951], [6.196, 7.8, 19.322], [2.254, 9.632, 19.406], [10.759, 3.8, 15.781], [9.178, 2.712, 15.463], [6.118, 5.996, 16.145], [10.168, 2.267, 22.065], [11.675, 3.719, 19.54], [3.803, 0.519, 21.79], [11.579, 4.015, 21.587], [10.516, 7.514, 17.898], [3.806, 7.52, 21.792], [6.329, 4.021, 21.602], [2.312, 1.979, 19.483], [11.535, 9.272, 23.539], [9.05, 0.516, 21.787], [1.902, 4.351, 14.616], [11.214, 0.571, 19.271], [2.895, 7.137, 18.718], [9.337, 8.745, 15.907], [10.308, 7.415, 15.126], [8.181, 7.468, 19.163], [2.687, 1.218, 15.937], [7.612, 7.826, 13.954], [2.51, 8.789, 16.994], [1.321, 1.84, 15.093], [4.443, 5.478, 14.732], [10.706, 4.081, 17.746], [10.124, 0.346, 15.445], [6.625, 0.682, 15.411], [6.968, 9.256, 17.769], [3.621, 7.723, 14.656], [3.519, -0.118, 15.244], [3.917, 5.748, 18.519], [5.855, 7.957, 15.208], [3.333, 4.462, 15.504], [5.2, 7.201, 17.666], [4.566, 0.266, 17.6]]}, "run_times": ["melt and quench of 2 cells with the learned potential PET-MAD, 64 runs (164 atoms): 2,254 to 5,257 s each on 4 vCPUs (AMD EPYC, Intel Xeon).", "r²SCAN relaxation, 126 runs (164 atoms): 85 to 1,202 s each on 16 vCPUs (AMD EPYC, Intel Xeon).", "HSE06 single point, 4 runs (164 atoms): 884 to 1,703 s each on 16 vCPUs (Intel Xeon)."]}